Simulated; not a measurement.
{"formula": "NbVPd4", "space_group": "Pmmm", "property": "relaxed structure and formation energy", "method": {"name": "r²SCAN", "program": "dft", "known_error": "On magnetic metals in our tests, it missed measured formation enthalpies by 0.08 eV per atom and volumes by 2% on average. Its competing phases and elements may have used any of our builds. Put on one zero, their energies agreed within 0.13 meV per atom in nine of ten, but about one magnetic run in fifty ended in another state."}, "notes": ["A learned potential took the relaxation's first steps, and DFT finished it. No distortion of lower symmetry was looked for, except any that an order of spins or orbitals brings, so the crystal may be unstable against one.", "The hull is built from a list of measured and predicted phases of these elements, in the same method. Most of those were relaxed by a learned potential and then loosely by DFT, which in a few left the potential's cell as it was.", "In our tests the cohesive energies of 22 transition metals missed by 0.4 eV per atom on average, and a compound carries its elements' errors in proportion.", "The states at the Fermi level are averaged over about 0.1 eV.", "A label such as Pd1 counts that element's sites, in the structure's order.", "The formation energy is relative to bcc Nb, bcc V and fcc Pd (ferromagnetic in r²SCAN, unlike the real metal; the moments lower that metal by about 10 meV per Pd atom).", "Our list of phases has no other structure of this formula, so none was compared.", "r²SCAN can give a metal moments that are too large, or that the real one lacks, and can choose the wrong order."], "structure": {"cell": {"a": 2.792, "b": 3.881, "c": 8.33}, "sites": [["Nb", "1a", 0, 0, 0], ["V", "1h", 0.5, 0.5, 0.5], ["Pd", "2q", 0, 0, 0.3382], ["Pd", "2t", 0.5, 0.5, 0.1695]], "relaxed_in": "r²SCAN", "before_relaxation": {"source": "a calculated one from the Open Quantum Materials Database", "space_group": "Pmmm", "cell": {"a": 2.789, "b": 3.843, "c": 8.359}, "sites": [["Nb", "1a", 0, 0, 0], ["V", "1h", 0.5, 0.5, 0.5], ["Pd", "2q", 0, 0, 0.3412], ["Pd", "2t", 0.5, 0.5, 0.1704]]}}, "values": {"formation_energy_eV_per_atom": -0.367, "energy_above_hull_meV_per_atom": 14, "cohesive_energy_eV_per_atom": 4.95, "band_gap_eV": 0.0, "states_at_fermi_level_per_eV_per_atom": 0.64, "unenhanced_sommerfeld_coefficient_mJ_per_K2_per_mol_of_atoms": 1.52, "density_g_per_cm3": 10.48, "volume_Å3_per_atom": 15.05, "magnetic_order": "antiferromagnetic", "kind_of_order_is_decided_in_this_method": true, "net_moment_μB_per_formula_unit": 0.0, "dimensions_of_bonding": 3, "is_polar": false, "nearest_neighbours_Å": {"Pd–Pd": 2.7, "V–Pd": 2.74, "Nb–Pd": 2.78}, "neighbours": {"Nb": "10 Pd (8 at 2.78 and 2 at 2.82 Å) and 2 Nb at 2.79 Å [cuboctahedron]", "V": "10 Pd (8 at 2.74 and 2 at 2.75 Å) and 2 V at 2.79 Å [cuboctahedron]", "Pd1": "7 Pd (1 at 2.70, 4 at 2.77 and 2 at 2.79 Å), 4 V at 2.74 Å and 1 Nb at 2.82 Å [cuboctahedron]", "Pd2": "1 V at 2.75 Å, 7 Pd (4 at 2.77, 2 at 2.79 and 1 at 2.82 Å) and 4 Nb at 2.78 Å [cuboctahedron]"}, "lowest_mixture_of_other_formulas": [{"formula": "NbPd3", "space_group": "Pmmn", "share_of_atoms": 0.667, "formation_energy_eV_per_atom": -0.442, "structure_is_from": "the Materials Project"}, {"formula": "V3Pd2", "space_group": "I4/mmm", "share_of_atoms": 0.208, "formation_energy_eV_per_atom": -0.228, "structure_is_from": "OQMD"}, {"formula": "VPd2", "space_group": "Immm", "share_of_atoms": 0.125, "formation_energy_eV_per_atom": -0.314, "structure_is_from": "the Materials Project"}], "energy_above_that_mixture_meV_per_atom": 14}, "run_times": {"relaxation_and_ground_state": ["The learned potential PET-OMat, first guess at the structure, which DFT may not use (6 atoms): 12 s on 4 vCPUs (AMD EPYC).", "r²SCAN single point, 18 runs: from 10 s (6 atoms, 378 k-points, light settings) to 58 s (12 atoms, 200 k-points, spin-polarised, light settings) on 4 vCPUs (Intel Xeon), summing to 8.8 min.", "r²SCAN single point, 5 runs (spin-polarised): from 16 s (12 atoms, 240 k-points, light settings) to 43 s (12 atoms, 486 k-points) on 16 vCPUs (Intel Xeon), summing to 2.6 min.", "r²SCAN relaxation, 4 runs (spin-polarised): from 15 s (6 atoms, 420 k-points, 5 steps) to 36 s (12 atoms, 240 k-points, 5 steps) on 16 vCPUs (Intel Xeon), summing to 90 s.", "r²SCAN single point with band energies (12 atoms, 486 k-points, bands at 200 k-points, spin-polarised): 88 s on 16 vCPUs (Intel Xeon).", "Together these used 2.1 vCPU-hours."]}}